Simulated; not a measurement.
{"material": "Pnma PdSi(111) on P6₃/mmc Zn(0001)", "family": "joints between two conductors", "design": {"substrate": "Zn", "film": "PdSi", "fit": 1}, "method": "One abrupt interface between two stoichiometric slabs in vacuum, at 0 K, with the film strained to the substrate. Indices are on the axes of each space group's standard setting. Each crystal was relaxed beforehand in r²SCAN+rVV10 in VASP. The learned potential PET-MAD ranked its faces and endings, and with D3 chose the arrangement, and but for magnetic metals and some other magnets set the film's thinning and inner displacements and each slab's far face, which DFT holds as they are. r²SCAN+rVV10 in our DFT code (PAW, 480 eV, dipole correction) relaxed up to 6 Å on each side of the interface, and the same atoms of each slab alone, for up to three pairs of endings. The values are those of the pair with the highest work of separation less the cost of its two cuts, which is the potential's less what the bare slabs gain in DFT.", "check_against_measurements": {"summary": "The works were compared with published values for 30 pairs. The 6 pairs of solid elements, whose values rest on estimated surface energies, were 0.27 J/m² off (root mean square), but the 24 of a metal on a carbide, nitride or boride, mostly measured as liquid drops and then raised by 28% (the median by which the solid metals' calculated surface energies exceed their liquids' measured surface tensions), were 1.3 J/m² too high on average, and their differences hardly beat predicting none (1.15 against 1.26 J/m²). The work functions of 41 faces, nearly all of elements, were 0.31 eV off, and 0.11 eV too low on average. Works between other compounds, and the distance, are unchecked. About a fifth of the library was added after this comparison: most of its magnets, ordered alloys and semimetals, every crystal of over 24 atoms, and those with Pr, Nd or a noble gas.", "properties": {"work of separation": {"bar": "missed, with an error in a change of 1.18 J/m², against a bar of 0.45 and 1.44 for predicting no change", "least_change_taken_as_resolved": "1.45 J/m²"}, "contact potential": {"bar": "missed, with an error in a change of 0.41 eV, against a bar of 0.30 and 0.82 for predicting no change", "least_change_taken_as_resolved": "0.45 eV"}}}, "warnings": ["Nothing tests how far the two crystals would react in time, or whether this interface could be grown. Other faces, endings or oxygen contents can give very different values."], "substrate": {"formula": "Zn", "space_group": "P6_3/mmc", "lattice_lengths_A": [2.628, 2.628, 4.727], "face": "(0001)", "cells_in_the_ending": 1, "outer_planes_before_relaxing": "Zn, Zn at 2.4 Å", "bare_work_function_eV": 4.28}, "film": {"formula": "PdSi", "space_group": "Pnma", "lattice_lengths_A": [5.599, 3.411, 6.148], "face": "(111)", "cells_in_the_ending": 1, "outer_planes_before_relaxing": "Pd₂, PdSi at 1.2 Å, PdSi₂ at 1.5 Å, Si at 1.8 Å", "on_the_relaxed_bare_face": "each element's outermost atom lies at a depth of 0.0 Å for Pd and 0.6 Å for Si", "note": "The lattice lengths are the unstrained crystal's, and the bare levels the strained film's.", "bare_work_function_eV": 4.63}, "fit": "2 cells of PdSi(111) on 15 of Zn(0001), with [01-1] along [5-4-10], in 89.7 Å² and 155 atoms; the film is strained by +3.8% and −3.1% in the plane and −0.2% along its normal", "values": {"work_of_separation_J_per_m2": 1.82, "shortest_distance_across_A": 2.52, "contact_potential_eV": 0.35}, "standard_errors": {}, "definitions": {"work_of_separation_J_per_m2": "The energy to part the interface into two relaxed slabs, with the film still strained.", "shortest_distance_across_A": "The shortest distance between an atom of the substrate and one of the film.", "contact_potential_eV": "The film's work function less the substrate's, on the bare faces that join."}, "search": ["the learned potential PET-MAD, with D3's dispersion, relaxed 48 placings of 3 pairs of endings, and has a work of separation of 2.16 J/m² for this one", "Zn ends, before relaxing and in one cell of its face, in Zn, Zn at 2.4 Å", "PdSi ends, before relaxing and in one cell of its face, in Pd₂, PdSi at 1.2 Å, PdSi₂ at 1.5 Å, Si at 1.8 Å"], "other_endings": ["in the same DFT with PdSi ending in Pd, PdSi at 0.9 Å, PdSi₂ at 1.2 Å, Si at 1.6 Å (the cut goes through a plane of Pd₂, and leaves it partly filled, with Pd), which ranks 0.22 J/m² behind: contact potential +0.61 eV and work of separation 1.53 J/m², with a bare work function of 4.89 eV for PdSi and Pd–Zn nearest across (its joined cell's furthest atom, of Zn, moved 0.63 Å)", "in the same DFT with PdSi ending in PdSi, PdSi₂ at 0.4 Å, Si at 0.8 Å, Pd₂ at 1.7 Å, which ranks 0.39 J/m² behind: contact potential +0.58 eV and work of separation 1.42 J/m², with a bare work function of 4.86 eV for PdSi and Si–Zn nearest across (its joined cell's furthest atom, of Zn, moved 1.26 Å; less sure, for a rearranged joined cell)"], "bonding": "shortest distance across 2.52 Å (Pd–Zn, the film's atom first); contacts within 1.17 times their covalent radii and 0.7 Å of both atoms' shortest: Pd–Zn 23.4 per nm² at 2.52–3.00 Å, Si–Zn 4.5 per nm² at 2.58–2.67 Å", "structure": {"cell_A": [[-1.314, 6.827, 0.0], [-13.139, 0.0, 0.0], [0.0, 0.0, 36.0]], "symbols": "Zn Zn Zn Zn Zn Zn Zn Zn Zn Zn Zn Zn Zn Zn Zn Zn Zn Zn Zn Zn Zn Zn Zn Zn Zn Zn Zn Zn Zn Zn Zn Zn Zn Zn Zn Zn Zn Zn Zn Zn Zn Zn Zn Zn Zn Zn Zn Zn Zn Zn Zn Zn Zn Zn Zn Zn Zn Zn Zn Zn Zn Zn Zn Zn Zn Zn Zn Zn Zn Zn Zn Zn Zn Zn Zn Si Pd Si Si Pd Si Pd Pd Si Pd Si Si Pd Si Pd Pd Si Pd Si Si Pd Si Pd Pd Si Pd Si Si Pd Si Pd Pd Si Pd Si Si Pd Si Pd Pd Si Pd Si Si Pd Si Pd Pd Si Pd Si Si Pd Si Pd Pd Si Pd Si Si Pd Si Pd Pd Si Pd Si Si Pd Si Pd Pd Si Pd Si Si Pd Si Pd Pd", "substrate_atoms": 75, "positions_from_the_learned_potential_A": [[-9.2, 0.76, 6.55], [-10.52, 1.52, 8.92], [-9.2, 0.76, 11.22], [-10.53, 1.63, 14.05], [-9.28, 0.62, 16.09], [-10.52, 3.03, 6.55], [-11.83, 3.79, 8.92], [-10.51, 3.03, 11.22], [-11.79, 3.98, 14.14], [-10.5, 3.05, 16.44], [-11.83, 5.31, 6.55], [-13.14, 6.07, 8.92], [-11.82, 5.31, 11.22], [-13.09, 6.19, 13.49], [-11.91, 5.28, 16.59], [-6.58, 0.76, 6.55], [-7.89, 1.52, 8.92], [-6.57, 0.76, 11.22], [-7.92, 1.5, 13.4], [-6.55, 0.61, 15.67], [-7.89, 3.03, 6.55], [-9.2, 3.79, 8.92], [-7.88, 3.03, 11.22], [-9.27, 3.79, 13.38], [-7.94, 2.87, 15.57], [-9.2, 5.31, 6.55], [-10.52, 6.07, 8.92], [-9.2, 5.31, 11.22], [-10.55, 6.14, 13.52], [-9.33, 5.25, 15.59], [-3.95, 0.76, 6.55], [-5.26, 1.52, 8.92], [-3.94, 0.76, 11.22], [-5.23, 1.49, 13.53], [-3.94, 0.78, 16.27], [-5.26, 3.03, 6.55], [-6.57, 3.79, 8.92], [-5.26, 3.03, 11.22], [-6.53, 3.8, 13.57], [-5.25, 3.03, 15.93], [-6.58, 5.31, 6.55], [-7.89, 6.07, 8.92], [-6.57, 5.31, 11.22], [-7.82, 6.02, 13.49], [-6.56, 5.23, 16.23], [-1.32, 0.76, 6.55], [-2.63, 1.52, 8.92], [-1.31, 0.76, 11.22], [-2.64, 1.48, 13.42], [-1.4, 0.62, 15.5], [-2.64, 3.03, 6.55], [-3.95, 3.79, 8.92], [-2.63, 3.03, 11.22], [-3.95, 3.79, 13.46], [-2.66, 2.96, 15.59], [-3.95, 5.31, 6.55], [-5.26, 6.07, 8.92], [-3.94, 5.31, 11.22], [-5.19, 6.03, 14.09], [-3.92, 5.23, 16.52], [-11.83, 0.76, 6.55], [-13.14, 1.52, 8.92], [-11.82, 0.76, 11.22], [-13.03, 1.64, 13.51], [-11.91, 0.69, 16.3], [-13.15, 3.03, 6.55], [-1.32, 3.79, 8.92], [-13.14, 3.03, 11.22], [-1.24, 3.8, 13.42], [-13.17, 3.01, 16.07], [-1.32, 5.31, 6.55], [-2.63, 6.07, 8.92], [-1.31, 5.31, 11.22], [-2.65, 6.02, 13.42], [-1.25, 5.34, 15.55], [-4.31, 4.79, 29.45], [-5.85, 6.61, 29.2], [-0.24, 0.88, 29.23], [-2.63, 1.43, 29.23], [-5.05, 2.54, 28.96], [-13.36, 4.27, 28.85], [-2.53, 3.69, 28.14], [-3.34, 6.37, 27.66], [-5.75, 5.83, 26.97], [-12.61, 0.83, 26.76], [-1.84, 1.76, 26.71], [-4.31, 2.66, 26.64], [-13.27, 3.56, 26.38], [-1.74, 5.34, 26.26], [-4.18, 4.8, 25.42], [-3.57, 0.71, 25.2], [-12.57, 0.19, 24.43], [-1.06, 1.95, 24.2], [-3.43, 2.86, 24.02], [-12.5, 3.81, 24.05], [-1.73, 4.72, 23.87], [-3.37, 6.48, 23.64], [-5.81, 5.99, 22.87], [-5.22, 1.9, 22.59], [-1.09, 1.36, 21.84], [-2.7, 3.15, 21.62], [-5.07, 4.07, 21.45], [-1.0, 4.99, 21.44], [-3.36, 5.9, 21.27], [-3.67, 0.86, 21.09], [-12.66, 0.33, 20.31], [-13.38, 3.04, 20.09], [-2.73, 2.45, 19.24], [-4.34, 4.23, 19.08], [-13.23, 5.22, 18.94], [-2.58, 6.05, 18.84], [-3.6, 0.14, 18.78], [-5.25, 1.97, 18.31], [-1.05, 1.39, 17.88], [-1.8, 4.11, 17.7], [-10.88, 4.79, 29.45], [-12.42, 6.61, 29.2], [-6.81, 0.88, 29.23], [-9.2, 1.43, 29.23], [-11.62, 2.54, 28.96], [-6.79, 4.27, 28.85], [-9.1, 3.69, 28.14], [-9.91, 6.37, 27.66], [-12.32, 5.83, 26.97], [-6.04, 0.83, 26.76], [-8.41, 1.76, 26.71], [-10.88, 2.66, 26.64], [-6.71, 3.56, 26.38], [-8.31, 5.34, 26.26], [-10.75, 4.8, 25.42], [-10.14, 0.71, 25.2], [-6.0, 0.19, 24.43], [-7.63, 1.95, 24.2], [-10.0, 2.86, 24.02], [-5.93, 3.81, 24.05], [-8.3, 4.72, 23.87], [-9.94, 6.48, 23.64], [-12.38, 5.99, 22.87], [-11.78, 1.9, 22.59], [-7.64, 1.36, 21.82], [-9.26, 3.15, 21.62], [-11.63, 4.08, 21.46], [-7.55, 4.99, 21.41], [-9.92, 5.89, 21.28], [-10.23, 0.86, 21.05], [-6.1, 0.33, 20.25], [-6.8, 3.05, 20.04], [-9.28, 2.48, 19.25], [-10.92, 4.29, 19.06], [-6.63, 5.23, 18.9], [-9.19, 6.12, 18.81], [-10.25, 0.19, 18.7], [-11.87, 2.03, 18.45], [-7.61, 1.44, 17.87], [-8.42, 4.16, 17.7]], "relaxed_positions_A": [[-9.2, 0.76, 6.55], [-10.52, 1.52, 8.92], [-9.2, 0.76, 11.22], [-10.51, 1.6, 13.97], [-9.3, 0.64, 16.14], [-10.52, 3.03, 6.55], [-11.83, 3.79, 8.92], [-10.51, 3.03, 11.22], [-11.79, 3.93, 14.07], [-10.54, 3.09, 16.47], [-11.83, 5.31, 6.55], [-13.14, 6.07, 8.92], [-11.82, 5.31, 11.22], [-13.1, 6.16, 13.49], [-11.94, 5.32, 16.62], [-6.58, 0.76, 6.55], [-7.89, 1.52, 8.92], [-6.57, 0.76, 11.22], [-7.91, 1.5, 13.42], [-6.6, 0.61, 15.68], [-7.89, 3.03, 6.55], [-9.2, 3.79, 8.92], [-7.88, 3.03, 11.22], [-9.26, 3.79, 13.4], [-7.98, 2.87, 15.59], [-9.2, 5.31, 6.55], [-10.52, 6.07, 8.92], [-9.2, 5.31, 11.22], [-10.56, 6.13, 13.48], [-9.4, 5.26, 15.6], [-3.95, 0.76, 6.55], [-5.26, 1.52, 8.92], [-3.94, 0.76, 11.22], [-5.23, 1.49, 13.56], [-4.0, 0.67, 16.22], [-5.26, 3.03, 6.55], [-6.57, 3.79, 8.92], [-5.26, 3.03, 11.22], [-6.53, 3.79, 13.57], [-5.29, 2.96, 15.91], [-6.58, 5.31, 6.55], [-7.89, 6.07, 8.92], [-6.57, 5.31, 11.22], [-7.86, 6.02, 13.49], [-6.6, 5.19, 16.07], [-1.32, 0.76, 6.55], [-2.63, 1.52, 8.92], [-1.31, 0.76, 11.22], [-2.64, 1.5, 13.45], [-1.45, 0.6, 15.56], [-2.64, 3.03, 6.55], [-3.95, 3.79, 8.92], [-2.63, 3.03, 11.22], [-3.94, 3.8, 13.49], [-2.7, 2.93, 15.66], [-3.95, 5.31, 6.55], [-5.26, 6.07, 8.92], [-3.94, 5.31, 11.22], [-5.21, 6.04, 13.81], [-3.99, 5.19, 16.56], [-11.83, 0.76, 6.55], [-13.14, 1.52, 8.92], [-11.82, 0.76, 11.22], [-13.06, 1.61, 13.52], [-11.91, 0.74, 16.23], [-13.15, 3.03, 6.55], [-1.32, 3.79, 8.92], [-13.14, 3.03, 11.22], [-1.26, 3.8, 13.47], [-13.21, 3.05, 16.06], [-1.32, 5.31, 6.55], [-2.63, 6.07, 8.92], [-1.31, 5.31, 11.22], [-2.63, 6.03, 13.42], [-1.26, 5.37, 15.59], [-4.28, 4.78, 29.51], [-5.82, 6.6, 29.26], [-0.2, 0.87, 29.29], [-2.6, 1.43, 29.29], [-5.02, 2.53, 29.02], [-13.32, 4.26, 28.91], [-2.49, 3.68, 28.2], [-3.3, 6.36, 27.72], [-5.71, 5.82, 27.04], [-12.58, 0.83, 26.82], [-1.8, 1.76, 26.77], [-4.27, 2.65, 26.7], [-13.24, 3.55, 26.44], [-1.71, 5.33, 26.32], [-4.14, 4.79, 25.48], [-3.54, 0.71, 25.26], [-12.53, 0.18, 24.49], [-1.03, 1.95, 24.26], [-3.39, 2.85, 24.08], [-12.47, 3.8, 24.11], [-1.69, 4.71, 23.93], [-3.33, 6.47, 23.7], [-5.78, 5.98, 22.93], [-5.18, 1.9, 22.65], [-1.04, 1.38, 21.89], [-2.7, 3.14, 21.65], [-5.04, 4.07, 21.49], [-0.99, 4.99, 21.5], [-3.34, 5.91, 21.32], [-3.68, 0.84, 21.11], [-12.65, 0.32, 20.34], [-13.36, 3.05, 20.14], [-2.7, 2.45, 19.25], [-4.32, 4.22, 19.12], [-13.22, 5.22, 18.96], [-2.59, 6.07, 18.86], [-3.59, 0.15, 18.8], [-5.24, 1.97, 18.34], [-1.02, 1.42, 17.89], [-1.82, 4.14, 17.72], [-10.85, 4.78, 29.51], [-12.39, 6.6, 29.26], [-6.77, 0.87, 29.29], [-9.17, 1.43, 29.29], [-11.59, 2.53, 29.02], [-6.75, 4.26, 28.91], [-9.06, 3.68, 28.2], [-9.87, 6.36, 27.72], [-12.28, 5.82, 27.04], [-6.01, 0.83, 26.82], [-8.37, 1.76, 26.77], [-10.84, 2.65, 26.7], [-6.67, 3.55, 26.44], [-8.28, 5.33, 26.32], [-10.71, 4.79, 25.48], [-10.11, 0.71, 25.26], [-5.96, 0.18, 24.49], [-7.6, 1.95, 24.26], [-9.96, 2.85, 24.08], [-5.9, 3.8, 24.11], [-8.26, 4.71, 23.93], [-9.9, 6.47, 23.7], [-12.35, 5.98, 22.93], [-11.75, 1.91, 22.66], [-7.59, 1.38, 21.86], [-9.24, 3.15, 21.67], [-11.59, 4.08, 21.49], [-7.55, 4.99, 21.46], [-9.9, 5.92, 21.31], [-10.23, 0.85, 21.11], [-6.09, 0.32, 20.28], [-6.78, 3.07, 20.09], [-9.25, 2.5, 19.27], [-10.92, 4.26, 19.08], [-6.61, 5.22, 18.88], [-9.19, 6.12, 18.82], [-10.22, 0.19, 18.78], [-11.86, 2.01, 18.48], [-7.6, 1.45, 17.9], [-8.4, 4.19, 17.7]], "largest_force_eV_per_A": 0.014}, "run_times": ["structure search with the learned potential PET-MAD and D3 (155 atoms): 466 s on 16 vCPUs (AMD EPYC).", "r²SCAN+rVV10 relaxation of a slab in our DFT code, 7 runs (75 to 155 atoms): 48 to 829 s each on 16 vCPUs (AMD EPYC, Intel Xeon).", "r²SCAN+rVV10 single point of a slab in our DFT code, 3 runs (155 atoms): 205 to 338 s each on 60 vCPUs (AMD EPYC).", "r²SCAN+rVV10 single point of a slab in our DFT code, 4 runs (75 to 80 atoms): 126 to 213 s each on 16 vCPUs (Intel Xeon)."]}